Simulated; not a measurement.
{"formula": "Cu2ZnGeS4", "space_group": "I-4", "property": "electric field gradients and quadrupole couplings", "method": {"name": "r²SCAN", "program": "dft", "known_error": "In our tests on 74 crystals, 83 quadrupole couplings of various elements lay typically 10% from the measured ones, and within 25% four times in five, though small ones can be far off."}, "notes": ["The gradients are for atoms at rest. Vzz is the tensor's principal value of largest size. A coupling is the size of eQVzz/h, for the isotope's tabulated quadrupole moment Q (Stone, IAEA, INDC(NDS)-0833, 2021). A site's number counts its element's sites in the structure's order.", "The remaining notes are on the crystal's structure and ground state.", "r²SCAN puts Cu's and Ag's filled d levels too high, so such a compound's gap is typically 0.6 to 1.1 eV too narrow, and can close."], "structure": {"cell": {"a": 5.307, "c": 10.524}, "sites": [["Cu", "2a", 0, 0, 0], ["Cu", "2c", 0, 0.5, 0.25], ["Zn", "2b", 0, 0, 0.5], ["Ge", "2d", 0, 0.5, 0.75], ["S", "8g", 0.2423, 0.2501, 0.8729]], "relaxed_in": "r²SCAN", "starting_structure": "a calculated one from the Materials Cloud three-dimensional crystals database, as copied in the data set Massive Atomic Diversity"}, "values": {"sites": {"Cu1": {"Vzz_1e21_V_per_m2": -1.09, "asymmetry": 0.0, "Vzz_axis": "along c", "isotope": "63Cu", "quadrupole_coupling_size_MHz": 5.81, "highest_NQR_line_MHz": 2.91}, "Cu2": {"Vzz_1e21_V_per_m2": 2.93, "asymmetry": 0.0, "Vzz_axis": "along c", "isotope": "63Cu", "quadrupole_coupling_size_MHz": 15.6, "highest_NQR_line_MHz": 7.79}, "Zn": {"Vzz_1e21_V_per_m2": -0.84, "asymmetry": 0.0, "isotope": "67Zn", "quadrupole_coupling_size_MHz": 2.47, "highest_NQR_line_MHz": 0.741}, "Ge": {"Vzz_1e21_V_per_m2": -0.096, "asymmetry": 0.0, "isotope": "73Ge", "quadrupole_coupling_size_MHz": 0.454, "highest_NQR_line_MHz": 0.076}, "S": {"Vzz_1e21_V_per_m2": 12.4, "asymmetry": 0.25, "isotope": "33S", "quadrupole_coupling_size_MHz": 20.8, "highest_NQR_line_MHz": 10.5}}}, "ground_state": {"method": "r²SCAN", "program": "dft", "energy_above_hull_meV_per_atom": 0, "magnetic_order": "none"}, "notes_on_the_results": {"notes": ["By Löwdin's projections, Cu1's d orbitals hold 9.80 electrons, and dxy + dx²−y² − (dxz + dyz)/2 − dz² is −0.01, with z along the axis of Vzz; Cu2's d orbitals hold 9.81 electrons, and dxy + dx²−y² − (dxz + dyz)/2 − dz² is +0.02, with z along the axis of Vzz. These counts move charge from anions to cations, so they compare only between sites with like neighbours, and to about 0.03 electron. A positive imbalance makes Vzz more positive, but uneven p orbitals, which aren't counted, often outweigh it."]}, "run_times": {"this_property": ["r²SCAN single point with electric field gradients (8 atoms, 245 k-points): 8 s on 4 vCPUs (AMD EPYC).", "r²SCAN single point (8 atoms, 245 k-points): 21 s on 4 vCPUs (Intel Xeon).", "Together these used 1.9 vCPU-minutes."]}}